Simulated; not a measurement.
{"formula": "Sc4PdC2", "space_group": "Cmcm", "property": "relaxed structure and formation energy", "method": {"name": "r²SCAN", "program": "dft", "known_error": "On alloys and other crystals with few anions or none in our tests, it missed measured formation enthalpies by 0.05 eV per atom and volumes by 1.5% on average. Its competing phases and elements may have used any of our builds. Put on one zero, their energies agreed within 0.13 meV per atom in nine of ten, but about one magnetic run in fifty ended in another state."}, "notes": ["A learned potential took the relaxation's first steps, and DFT finished it. No distortion of lower symmetry was looked for, except any that an order of spins or orbitals brings, so the crystal may be unstable against one.", "The hull is built from a list of measured and predicted phases of these elements, in the same method. Most of those were relaxed by a learned potential and then loosely by DFT, which in a few left the potential's cell as it was.", "In our tests the cohesive energies of 22 transition metals missed by 0.4 eV per atom on average, and a compound carries its elements' errors in proportion.", "The states at the Fermi level are averaged over about 0.1 eV.", "A label such as Sc1 counts that element's sites, in the structure's order.", "Our list of phases has no other structure of this formula, so none was compared."], "caution": "Some of these results are doubtful; see the notes after them.", "values": {"formation_energy_eV_per_atom": -0.628, "energy_above_hull_meV_per_atom": 75, "cohesive_energy_eV_per_atom": 5.69, "band_gap_eV": 0.0, "states_at_fermi_level_per_eV_per_atom": 0.64, "unenhanced_sommerfeld_coefficient_mJ_per_K2_per_mol_of_atoms": 1.51, "density_g_per_cm3": 4.55, "volume_Å3_per_atom": 16.19, "magnetic_order": "ferromagnetic", "kind_of_order_is_decided_in_this_method": false, "net_moment_μB_per_formula_unit": 1.5, "dimensions_of_bonding": 3, "is_polar": false, "nearest_neighbours_Å": {"Sc–C": 2.28, "Sc–Pd": 2.68}, "neighbours": {"Sc1": "4 C at 2.39 Å, 12 Sc at 3.19 to 3.51 Å and 2 Pd at 3.23 Å", "Sc2": "2 C at 2.33 Å (144° apart), 2 Pd at 2.68 Å and 10 Sc (4 at 3.26, 2 at 3.41 and 4 at 3.51 Å)", "Sc3": "3 C (2 at 2.28 and 1 at 2.29 Å), 2 Pd at 2.79 Å and 10 Sc at 3.01 to 3.47 Å", "Pd": "8 Sc (2 at 2.68, 4 at 2.79 and 2 at 3.23 Å)", "C": "6 Sc at 2.28 to 2.39 Å [CSc₆ octahedron, angles 82 to 97°]"}, "shortest_distances_of_other_pairs_Å": {"Pd–Pd": 3.41}, "lowest_mixture_of_other_formulas": [{"formula": "Sc4C3", "space_group": "I-43d", "share_of_atoms": 0.5, "formation_energy_eV_per_atom": -0.641, "structure_is_from": "the Materials Project"}, {"formula": "ScPd", "space_group": "Pm-3m", "share_of_atoms": 0.286, "formation_energy_eV_per_atom": -0.908, "structure_is_from": "the Materials Project"}, {"formula": "Sc2C", "space_group": "R-3m", "share_of_atoms": 0.214, "formation_energy_eV_per_atom": -0.579, "structure_is_by_analogy": true}], "energy_above_that_mixture_meV_per_atom": 75}, "structure": {"cell": {"a": 3.412, "b": 11.204, "c": 11.858}, "sites": [["Sc", "4a", 0, 0, 0], ["Sc", "4c", 0, 0.4305, 0.25], ["Sc", "8f", 0, 0.2627, 0.6038], ["Pd", "4c", 0, 0.1155, 0.25], ["C", "8f", 0, 0.3658, 0.0631]], "relaxed_in": "r²SCAN", "before_relaxation": {"source": "a calculated one from the Alexandria database", "space_group": "Cmcm", "cell": {"a": 3.415, "b": 11.281, "c": 11.89}, "sites": [["Sc", "4a", 0, 0, 0], ["Sc", "4c", 0, 0.4281, 0.25], ["Sc", "8f", 0, 0.2622, 0.6038], ["Pd", "4c", 0, 0.115, 0.25], ["C", "8f", 0, 0.3661, 0.062]]}}, "notes_on_the_results": {"notes": ["Through its 4 C, Sc1 shares edges with 4 Sc, and corners with 12 Sc (Sc–C–Sc 93 to 174°). Through its 2 C, Sc2 shares corners with 10 Sc (Sc–C–Sc 90 to 168°). Through its 3 C, Sc3 shares edges with 3 Sc, and corners with 9 Sc (Sc–C–Sc 90 to 174°). That count leaves out Pd.", "The formation energy is relative to hcp Sc (ferromagnetic in r²SCAN, unlike the real metal; the moments lower that metal by about 40 meV per Sc atom), fcc Pd (ferromagnetic in r²SCAN, unlike the real metal; the moments lower that metal by about 10 meV per Pd atom) and graphite.", "The magnetic order is undecided, since the lowest states are too close to rank with confidence. DFT often gives a metal weak moments that the real one lacks, so this one's may not be real."]}, "run_times": {"relaxation_and_ground_state": ["The learned potential PET-MAD, first guess at the structure, which DFT may not use (14 atoms): 11 s on 4 vCPUs (AMD EPYC).", "r²SCAN single point, 2 runs (14 atoms): 25 s (192 k-points, light settings) and 37 s (48 k-points, spin-polarised) on 4 vCPUs (Intel Xeon).", "r²SCAN single point, 15 runs (spin-polarised): from 9 s (14 atoms, 320 k-points, light settings) to 2.7 min (56 atoms, 48 k-points, light settings) on 16 vCPUs, summing to 12 min.", "r²SCAN relaxation, 6 runs (spin-polarised): from 18 s (14 atoms, 192 k-points, 6 steps) to 1.9 min (28 atoms, 300 k-points, 4 steps) on 16 vCPUs (AMD EPYC), summing to 5.4 min.", "r²SCAN single point with band energies (14 atoms, 600 k-points, bands at 206 k-points, spin-polarised): 40 s on 16 vCPUs (AMD EPYC).", "Together these used 4.9 vCPU-hours."]}}